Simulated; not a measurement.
{"formula": "Rb2PaI5F", "space_group": "I4mm", "property": "band gap", "method": {"name": "HSE06, without phonons or spin–orbit coupling", "program": "dft", "known_error": "We have no test on such magnets, and in our tests on four magnetic dioxides of actinides HSE06 missed the measured gap by 0.3 eV on average."}, "notes": ["Whether the gap is direct is judged in the zone of the magnetic cell, which is twice as large as the crystal's primitive cell and folds its bands.", "Spin–orbit coupling, which is left out, splits a partly filled f shell, and may change this gap markedly.", "The remaining notes are on the crystal's structure and ground state.", "Few compounds of Pa have been made, so a missing competing phase is likelier than usual.", "A partly filled 5f shell has several states in r²SCAN, and a calculation can end in one that is up to 0.1 eV per atom above the lowest, with another gap and another ranking of the magnetic orders.", "r²SCAN puts the filled 5f levels of protactinium too high and the empty ones too low, so the real gap may be much wider than r²SCAN's, as it was by 1.5 to 2 eV in our tests of three dioxides.", "r²SCAN+rVV10 can choose the wrong magnetic order, or give one to a crystal that really has none."], "caution": "The crystal's structure or ground state is in some doubt; see the notes after the results.", "structure": {"cell": {"a": 8.548, "c": 10.623}, "sites": [["Rb", "4b", 0, 0.5, 0], ["Pa", "2a", 0, 0, 0.2402], ["I", "2a", 0, 0, 0.5208], ["I", "8c", 0.253, 0.253, 0.2535], ["F", "2a", 0, 0, 0.0463]], "relaxed_in": "r²SCAN+rVV10", "starting_structure": "a calculated one from the Alexandria database"}, "values": {"band_gap_eV": 3.1, "gap_type": "direct", "least_direct_gap_eV": 3.1, "band_gap_with_spin_orbit_eV": null, "sizes_of_the_largest_moments_within_atomic_spheres_μB": {"Pa": 0.75}}, "ground_state": {"method": "r²SCAN+rVV10", "program": "dft", "energy_above_hull_meV_per_atom": 68, "band_gap_eV": 1.13, "band_gap_with_spin_orbit_eV": 0.88, "magnetic_order": "antiferromagnetic", "kind_of_order_is_decided_in_this_method": false}, "notes_on_the_results": {"notes": ["HSE06 with spin–orbit coupling isn't set up here for magnets. The change that the coupling makes in r²SCAN+rVV10 would leave a gap of 2.85 eV, but what it does to this partly filled shell there needn't hold in HSE06.", "The remaining notes are on the crystal's structure and ground state.", "The ground state's moments on protactinium are the spins alone, without the orbital moments that spin–orbit coupling brings. The real moments on protactinium, and their order, may be quite different, or they may vanish.", "The magnetic order is undecided, since the lowest states are too close to rank with confidence. The spins lie 8.0 Å or more apart and hardly couple, so they would be paramagnetic at all but the lowest temperatures."]}, "run_times": {"this_property": ["HSE06 single point with band energies (18 atoms, 8 k-points, bands at 3 k-points, spin-polarised): 9.0 min on 16 vCPUs (Intel Xeon).", "HSE06 single point with band energies (18 atoms, 8 k-points, bands at 3 k-points, spin-polarised): 7.1 min on 32 vCPUs (Intel Xeon).", "PBEsol+U single point, 2 runs (18 atoms, 4 k-points, spin-polarised): 19 to 21 s each on 4 vCPUs (Intel Xeon).", "PBEsol+U search for the lowest filling of the orbitals (18 atoms, 4 k-points, spin-polarised, light settings): 17 s on 4 vCPUs (Intel Xeon).", "Together these used 6.3 vCPU-hours."]}}